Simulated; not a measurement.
{"property": "core-level binding energies and their shifts (XPS)", "surface": "α-cristobalite SiO₂(101) with 4.9 single silanols per nm²", "species": "GeH2 (germylene), adsorbed whole. Its Ge is bonded to 1 O of the surface.", "structure_from": "r²SCAN+rVV10 in our DFT code relaxed it, after a search with a learned potential. It's the lowest structure found in which the adsorbate stays whole, but the search also met a lower product of a reaction. In that functional it lies at -0.99 eV from the clean slab and the free adsorbate.", "series": ["Core levels after adsorption of GeH2 on the metals, nitrides and oxides that meet in selective deposition, changing the surface"], "slab": "The slab was cut from the bulk crystal, with two sheets of tetrahedra. Its lowest layers are held at the bulk's places, and their cut bonds are capped with H. Its top was annealed with the learned potential PET-MAD-S 1.6, and r²SCAN+rVV10 then chose among several forms. Here its cell has 64 O, 32 Si, 18 H and Ge in all, on 1.63 nm², which makes 0.61 of the added species per nm².", "definition": "A binding energy is the energy that takes one electron out of that atom's core shell, with the other electrons relaxed and the nuclei held, as in the main line of an X-ray photoelectron spectrum (XPS). It counts from the clean face's vacuum level, with the substrate's own lines held where they are on the clean face, as spectra are aligned in practice. A measured spectrum counts from the sample's Fermi level, and so lies several eV lower, so it's the distances between the lines here, the substrate's included, that compare with one. A shift is this line less the other, so that a positive one is a higher binding energy. Its initial-state part is the change in the depth of the shell's Kohn–Sham level without a hole, and its final-state part is the rest, which is negative where the hole is better screened. Satellites, multiplets and vibrations are left out.", "method": "Plane-wave PAW DFT in VASP 6.6.1, in r²SCAN, HSE06 and PBEsol, all on that one structure, with a cutoff of 450 eV, real-space projectors, Gaussian smearing of 0.05 eV, the Γ point, and the Coulomb kernel cut off across the vacuum. The PAW files are O, Si_GW, H and Ge_d. Each energy is the difference of two self-consistent total energies, with and without the hole (ΔSCF). The hole is spherical and has no spin, and the rest of the core is frozen. The runs have no spin. The electron leaves the slab. Our own classical correction turns the thin slab, with a hole in every cell, into a thick solid with one hole. It treats the hole as a charge in a layered dielectric (after Komsa and Pasquarello, Phys. Rev. Lett. 110, 095505, 2013), whose permittivity is the slab's own answer to a field in r²SCAN. With a hole the bands' fillings are held, with few or no empty bands, so VASP's warnings of too few bands and of their order are expected. The energy is minimised until a step gains under 3 meV, or for at most 16 steps (twice, if those still gain over 30), in PBEsol from the ground state's orbitals, and then in each other functional from the last one's. That aims at the state which grows out of the ground state, though where the hole pulls an empty level down, electrons can drift into it. Ge's 3d shell is in the valence, so a hole in its 3p shell stands in for one in 3d. Charges are Bader's, from critic2, and count the hole's own. They're only a rough guide to a shift, since a hole makes its atom's basin swell, and the border between two atoms of one element moves easily. So a species' gain of Bader electrons overstates what the hole draws from the slab, most of all where its atom is bonded to the surface. A bond here is a distance within about 0.4 Å of the sum of two covalent radii.", "scale": "The calculation gives only differences, so each functional is made to match one measured line of each element, which no shift depends on: Ge 3d5/2 at 36.85 eV in GeH4 gas (our estimate from the unresolved doublet's 36.9 eV in Perry and Jolly, 1973, on a later calibration); O 1s at 539.9 eV in H2O gas (as given by Ozaki et al., 2016); Si 2p3/2 at 107.1 eV in SiH4 gas (our estimate from the 107.3 eV that Ozaki et al., 2016 give for Si 2p, which we take for the doublet's centre).", "known_errors": "Our lab check was on OH, water and small molecules on oxides, half of them on TiO₂. r²SCAN missed 14 measured shifts between two lines of one element in one sample by 0.30 eV on average, or 11% of their mean size (HSE06 by 0.31 eV and PBEsol by 0.29 eV), and by 1.1 at most, and had the right sign in 14 of the 14 of 0.2 eV or more. It missed 4 distances between lines of unlike elements by 0.34 eV on average, or 0.16% (HSE06 by 0.26 eV and PBEsol by 0.53 eV), and by 0.5 at most. That met our own marks. It had no case like this one, with such a species on this sort of substrate, so these values' errors may be larger. On the molecules by which we chose the PAW files, r²SCAN's shifts differed on average from those of all-electron PySCF, whose whole core relaxes, by 0.04 eV for Ge (1%; 5 molecules; 0.10 eV in the final-state part alone), 0.03 eV for O (2%; 8 molecules; 0.05 eV in the final-state part alone) and 0.18 eV for Si (7%; 6 molecules; 0.11 eV in the final-state part alone). In tests on a few insulators and semiconductors, a line moved by 0.03 eV on average and 0.16 at most with the holes twice as far apart, at the same coverage (21 holes, in PBEsol); by 0.03 eV on average and 0.10 at most with a thicker slab (9 holes, in PBEsol); by 0.01 eV on average and 0.08 at most with a finer k-mesh (15 holes, in PBEsol); by 0.03 eV on average and 0.13 at most with a cutoff of 600 eV and exact projectors (9 holes, in r²SCAN). Between our thin slabs of one compound, the distance of the substrate's own lines from each other varies by up to about 0.4 eV (0.7 in SrTiO₃). No shift of a surface species from a free molecule was checked against measurements, and such a one also has the error of the face's vacuum level. The lines are for this coverage, and include the field of the species in the other cells. In three PBEsol tests outside metals, a quarter of the coverage moved a line by 0.14 to 0.37 eV, or 14 to 27% of the species' change to the vacuum level. A line also depends on its structure: bonds 0.02 Å shorter moved one molecule's Hf 4f by 0.22 eV.", "substrate": {"about": "Its own lines are of a hole on one atom near the clean slab's middle, which is only 4 Å under its outermost atoms, moved by their initial-state shifts to the mean of that element's atoms there.", "binding_energy_eV": {"Si 2p3/2": {"r²SCAN": 108.64, "HSE06": 108.69, "PBEsol": 108.4}, "O 1s": {"r²SCAN": 537.97, "HSE06": 537.95, "PBEsol": 537.94}}, "electronic_permittivity_in_the_slab's_middle_in_r²SCAN": 2.2, "change_of_the_vacuum_level_from_the_clean_face's_in_r²SCAN_eV": 0.11}, "lines": [{"line": "Ge 3d5/2", "atom": "Ge1", "which_is": "Ge in GeH2, bonded to 2 H, and to O of the surface", "atoms_like_it_with_itself": 1, "bond_lengths_ang": {"H": [1.56, 1.56], "surface O": [2.15]}, "height_over_the_clean_face's_outermost_heavy_atom_ang": 1.1, "binding_energy_eV": {"r²SCAN": 35.75, "HSE06": 35.83, "PBEsol": 35.76}, "shifts": [{"from": "free GeH2's Ge bonded to 2 H", "eV": {"r²SCAN": -1.79, "HSE06": -1.72, "PBEsol": -1.84}, "initial-state_part_in_r²SCAN_eV": -0.38, "final-state_part_in_r²SCAN_eV": -1.41}], "in_r²SCAN": {"bader_charge_without_and_with_the_hole_e": [0.75, 1.08], "species'_gain_of_bader_electrons_with_the_hole": 0.25, "correction_for_the_hole's_images_already_included_eV": 2.15}}, {"line": "O 1s", "atom": "O2", "which_is": "surface O bonded to H and Si, and to Ge of the species", "atoms_like_it_with_itself": 1, "bond_lengths_ang": {"H": [0.97], "Si": [1.67], "species Ge": [2.15]}, "hydrogen_bonds": ["donated to O, 2.22 Å from the H"], "height_over_the_clean_face's_outermost_heavy_atom_ang": -0.3, "binding_energy_eV": {"r²SCAN": 539.36, "HSE06": 539.33, "PBEsol": 539.31}, "shifts": [{"from": "the substrate's own line", "eV": {"r²SCAN": 1.39, "HSE06": 1.38, "PBEsol": 1.37}, "initial-state_part_in_r²SCAN_eV": 1.32, "final-state_part_in_r²SCAN_eV": 0.07}], "in_r²SCAN": {"bader_charge_without_and_with_the_hole_e": [-1.46, -0.9], "correction_for_the_hole's_images_already_included_eV": 2.03}}], "agreement_of_the_functionals": {"shifts_whose_sign_they_agree_on": 2, "shifts_whose_sign_they_disagree_on": 0, "their_mean_span": "0.07 eV, or 4% of the shifts' mean size"}, "clean_face's_top_atoms'_binding_energies_in_r²SCAN_eV": ["O bonded to H and Si, 0.3 Å deep: 538.52", "O bonded to 2 Si, 1.3 Å deep: 538.13", "O bonded to 2 Si, 1.9 Å deep: 538.04", "O bonded to 2 Si, 2.9 Å deep: 537.98"], "structure": {"about": "In Å, with z along the outward normal. The atoms with lines are numbered, and the rest of the species and the slab's nearest atoms follow.", "cell_ang": [[12.857, 0.0, 0.0], [-2.052, 12.692, 0.0], [0.0, 0.0, 21.0]], "atoms": ["Ge1 0.00 0.00 0.00", "O2 1.44 -0.77 -1.40", "H -0.80 -1.34 -0.12", "H 0.95 -0.47 1.15", "H 2.36 -0.63 -1.12", "Si 1.21 -1.36 -2.94", "H 0.67 2.21 -0.74", "O 1.72 -0.23 -3.97", "O 2.08 -2.70 -3.08", "O -0.33 -1.73 -3.14", "H -1.72 1.88 -0.84", "O 4.57 -0.45 -1.16", "O -2.86 -1.90 -2.46", "O 1.28 2.93 -0.98", "O 3.71 1.19 -2.91", "Si 2.52 1.19 -4.00", "Si -1.81 -1.13 -3.41", "O -1.68 0.44 -3.07"]}, "run_times": ["the ground state of a slab in VASP, in PBEsol and then r²SCAN and then HSE06, with its answer to a field (115 atoms): 1,060 s on 16 vCPUs (AMD EPYC).", "a core hole of a slab in VASP, in PBEsol and then r²SCAN and then HSE06, 2 runs (115 atoms): 555 to 691 s each on 16 vCPUs (AMD EPYC, Intel Xeon)."]}